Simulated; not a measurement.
{"fragment": "OH", "formula": "HO", "covered_by": "Cl*, 8 in the cell, or 7.2 a nm²", "face": "Mo(321)", "about": "Part of a network of reactions for the thermal atomic layer deposition of Mo on itself. The slab was cut from the crystal at rev-vdW-DF2's lattice (a = 3.149 Å), and is 8.2 Å thick, with its lowest 45% of atoms held. It has narrow (110) terraces, between close-packed steps. In rev-vdW-DF2's tests of this slab with Cl, CO and an adatom, a finer k-mesh than the energies' moved an energy of adsorption by up to 0.02 eV (0.9%), a wider cell (where the site was the same) by 0.010 eV (0.5%), and more held layers by 0.007 eV (0.4%), where the percentages are of those energies' mean size.", "method": "Plane-wave PAW DFT in our DFT code. rev-vdW-DF2 made the structures and vibrations, from starts that learned potentials proposed, and r²SCAN+rVV10, optB88-vdW and RPBE are single points on those structures. optB88-vdW is close kin to rev-vdW-DF2, so their agreement shows little. RPBE has no dispersion, so it binds large fragments too weakly, to the slab and to each other. A star marks what is adsorbed. Energies are electronic, with no zero-point energy unless they say so. PET-MAD ran with D3 dispersion. The slab is Mo66, with its lowest 30 atoms held, in a cell of 1.11 nm² by 25 Å, with a dipole correction. Its k-mesh is 2×2 shifted for structures and 3×3 for energies, which are extrapolated from a Gaussian smearing of 0.2 eV. Each energy had a search for lower electronic states. rev-vdW-DF2's also tested for a magnet, and the other methods have spin only where it found one. In a bond or a structure the slab's atoms are marked (s) and the layer's (l), and z is from the slab's highest atom under the layer alone. Atoms count as bonded within 1.22 times the sum of their covalent radii plus 0.1 Å, and hollows of different stacking aren't told apart. Wavenumbers are with the slab held still, so by the reduced mass the stretch of a bond to one of its atoms is too low, by up to about half where that atom is much the lighter. The layer is held still too, so the stretch of a heavy atom's bond to one of its light atoms can be several times too low. The layer's copies are spectators, and whatever the equation names is added to them. Every structure has that same count, which stay whole on the slab but are arranged anew, and its energy is taken against the layer alone, as its own search arranged it, which needn't be the lowest way. What is added can squeeze the spectators into the rest of a small cell, which can cost more than on a wide face at this coverage. Only a metal atom that is added, bare or in a complex, may bond to spectators, and not if one of its ligands is their like. Any other bond to one counts as another species, and so as another step. Whether such a layer would form, or last at a process's temperature, isn't tested here.", "the_layer_alone_in_rev-vdW-DF2": {"copies_by_their_bonds": {"Cl to 2 Mo": 5, "Cl to 3 Mo": 3}}, "known_errors": ["Against 9 binding energies of H, O and small molecules on Ru, Rh and Ir, derived from measurements, the mean absolute error was 0.33 eV (29% of the mean size) in rev-vdW-DF2, 0.49 (43%) in r²SCAN+rVV10, 0.33 (29%) in optB88-vdW and 0.29 (25%) in RPBE. In rev-vdW-DF2, all of them were too strong. RPBE's error is mostly that of NH₃ and two alkanes, which it binds too weakly or not at all. In rev-vdW-DF2, 7 differences between them of over 0.2 eV (0.61 on average) were 25% off, and 100% had the right sign. So rev-vdW-DF2 missed our pass mark (0.2 eV and 25%, with differences under 50% off and 85% right in sign). Trends between faces are barely tested. No measured case had a halogen, a precursor or a large ligand, or was on Mo or a compound.", "That check is of clean faces. Among spectators only two values were checked, water's binding among O on Ru and CO's barrier to burning among O on Rh (with 0.44 of a layer, against the measured 0.5), and the mean absolute error was 0.18 eV (20% of the mean size) in rev-vdW-DF2, 0.33 (37%) in r²SCAN+rVV10, 0.18 (21%) in optB88-vdW and 0.27 (30%) in RPBE. These are too few for a pass.", "A lower arrangement may exist. A fragment that is no step's reactant has seldom had such a start.", "Of 161 random states and tops on covered faces, a search twice as long from another seed found one lower by over 0.1 eV for 29 (18%), by 1.12 eV at most, and only a higher one for 25. It found one for 1 of the 2 that had none.", "In 14 random cases with no spin in the narrower cells, VASP's r²SCAN+rVV10 gave the saddles' heights over their two ends within 0.008 eV of this program's on average (1.0% of their mean size), and 0.04 eV at worst."], "search": "The learned potential PET-MAD relaxed 68 starts, and then 32 changes to the lowest. Another learned potential relaxed the lowest again. DFT relaxed 5 of the proposed structures.", "reaction": "H2O(g) → OH* + 0.5 H2(g)", "its_energy_eV": {"covered": {"rev-vdW-DF2": -1.39, "r²SCAN+rVV10": -1.57, "optB88-vdW": -1.43, "RPBE": -0.84, "range": "0.73 eV, 56% of their mean size (0.18 eV without RPBE)", "signs": "agree"}, "clean": {"rev-vdW-DF2": -1.81, "r²SCAN+rVV10": -1.99, "optB88-vdW": -1.86, "RPBE": -1.45}}, "rise_from_the_clean_face_eV": {"rev-vdW-DF2": 0.41, "r²SCAN+rVV10": 0.41, "optB88-vdW": 0.43, "RPBE": 0.61, "range": "0.20 eV, 43% of their mean size (0.02 eV without RPBE)", "signs": "agree"}, "in_rev-vdW-DF2": {"bonded": "O to 2 Mo", "bonded_on_the_clean_face": "O to 2 Mo", "bonds_to_the_slab_Å": {"O1–Mo(s)": [2.06, 2.08]}, "own_bonds_Å": {"O1–H2": 0.98}, "bader_charge_e": -0.55, "bader_charges_e": {"O1": -1.12, "H2": 0.57}, "work_function_eV": {"the_layer_alone": 5.08, "with_it": 4.95}, "wavenumbers_cm-1": "155 384 473 574 747 3603", "to_the_nearest_spectators_Å": ["O1–Cl(l) 2.97", "O1–Cl(l) 2.97", "O1–Cl(l) 3.49"], "structure_Å": "O1 0.00 0.00 1.50; H2 0.40 0.46 2.26; Mo(s) 1.10 -0.82 -0.03; Mo(s) -0.87 1.08 -0.05; Cl(l) 2.80 -0.98 1.73; Cl(l) -1.20 2.70 1.75; Cl(l) 2.21 2.58 0.72"}, "run_times": ["a search for a fragment's layers with the learned potential PET-MAD (84 atoms): 1,745 s on 16 vCPUs (AMD EPYC).", "anneals by molecular dynamics, and relaxations with a learned potential, and not DFT (74 atoms): 164 s on one shared H100.", "relaxations with a learned potential, and not DFT, 2 runs (74 to 76 atoms): 1 s each on one shared H100.", "rev-vdW-DF2 relaxation of a slab in our DFT code, 9 runs (74 to 76 atoms): 88 to 226 s each on 16 vCPUs (AMD EPYC).", "rev-vdW-DF2 single point on a slab in our DFT code, with a search for lower electronic states, 3 runs (74 to 76 atoms): 23 to 624 s each on 16 vCPUs (AMD EPYC, Intel Xeon).", "a search for a fragment's poses with the learned potential PET-MAD (68 atoms): 116 s on 16 vCPUs (AMD EPYC).", "a search for a fragment's poses among spectators with the learned potential PET-MAD (76 atoms): 301 s on 16 vCPUs (Intel Xeon).", "r²SCAN+rVV10 single point on a slab in our DFT code, with a search for lower electronic states, 2 runs (74 to 76 atoms): 133 to 201 s each on 16 vCPUs (AMD EPYC).", "optB88-vdW single point on a slab in our DFT code, with a search for lower electronic states, 2 runs (74 to 76 atoms): 78 to 126 s each on 16 vCPUs (AMD EPYC, Intel Xeon).", "RPBE single point on a slab in our DFT code, with a search for lower electronic states, 2 runs (74 to 76 atoms): 41 to 65 s each on 16 vCPUs (AMD EPYC).", "rev-vdW-DF2 force constants of an adsorbate by finite differences in our DFT code (76 atoms): 189 s on 16 vCPUs (Intel Xeon)."]}